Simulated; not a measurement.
{"formula": "KSb5S8", "space_group": "Pc", "property": "relaxed structure and ground state", "method": {"name": "LDA", "program": "dft", "in_general": "The crystal is relaxed with density functional theory in a plane-wave PAW code, using LDA, the local density approximation, with spin. DFT starts from a learned potential's guess (PET-MAD or PET-OMat) where that lies near the starting structure, and from the starting structure too where the guess goes far. A few collinear magnetic orders are tried wherever a moment survives, and the relaxation keeps the starting symmetry unless such an order lowers it. All this is at 0 K, for perfectly ordered crystals, without zero-point energy, spin–orbit coupling, a Hubbard U or long-range dispersion forces.", "caveats": ["Its PAW files were made for PBE, and in tests two programs' LDA formation energies typically differed by 0.01 eV per atom, and by 0.02 in oxides."]}, "values": {"volume_Å3_per_atom": 23.82, "density_g_per_cm3": 4.5, "formation_energy_eV_per_atom": -0.436, "band_gap_eV": 1.26, "least_direct_gap_eV": 1.28, "magnetic_order": "none"}, "structure": {"cell": {"a": 8.002, "b": 19.038, "c": 11.618, "beta": 131.08}, "sites": [["K", "2a", 0, 0.0486, 0], ["K", "2a", 0.0857, 0.4423, 0.267], ["Sb", "2a", 0.0687, 0.1351, 0.7366], ["Sb", "2a", 0.2594, 0.2636, 0.2505], ["Sb", "2a", 0.2825, 0.2261, 0.5488], ["Sb", "2a", 0.4576, 0.3663, 0.0525], ["Sb", "2a", 0.4987, 0.0494, 0.4711], ["Sb", "2a", 0.5118, 0.4568, 0.7191], ["Sb", "2a", 0.6799, 0.1502, 0.286], ["Sb", "2a", 0.6784, 0.2106, -0.0015], ["Sb", "2a", 0.8787, 0.2857, 0.8037], ["Sb", "2a", 0.9145, 0.3533, 0.531], ["S", "2a", 0.0471, 0.1558, 0.218], ["S", "2a", 0.0678, 0.4021, 0.8484], ["S", "2a", 0.0877, 0.11, 0.5372], ["S", "2a", 0.0981, 0.463, 0.5436], ["S", "2a", 0.2624, 0.2765, 0.7349], ["S", "2a", 0.2964, 0.2251, 0.069], ["S", "2a", 0.441, 0.0843, 0.9609], ["S", "2a", 0.4821, 0.4001, 0.267], ["S", "2a", 0.5132, 0.3445, 0.5914], ["S", "2a", 0.5158, 0.0341, 0.2713], ["S", "2a", 0.5662, 0.4912, 0.0509], ["S", "2a", 0.6393, 0.1947, 0.4686], ["S", "2a", 0.6656, 0.1651, 0.7973], ["S", "2a", 0.863, 0.3233, 0.0031], ["S", "2a", 0.8881, 0.0187, 0.6921], ["S", "2a", 0.909, 0.2925, 0.3392]], "relaxed_in": "LDA", "starting_structure": "a calculated one from the Materials Project", "before_relaxation": {"space_group": "Pc", "cell": {"a": 8.375, "b": 19.658, "c": 12.339, "beta": 131.91}, "sites": [["K", "2a", 0, 0.0506, 0], ["K", "2a", 0.0701, 0.4425, 0.2672], ["Sb", "2a", 0.0694, 0.1277, 0.739], ["Sb", "2a", 0.2727, 0.2591, 0.261], ["Sb", "2a", 0.2852, 0.2284, 0.5671], ["Sb", "2a", 0.4382, 0.3729, 0.059], ["Sb", "2a", 0.4984, 0.0451, 0.4709], ["Sb", "2a", 0.4991, 0.4591, 0.72], ["Sb", "2a", 0.6744, 0.1516, 0.2994], ["Sb", "2a", 0.695, 0.2163, 0.0095], ["Sb", "2a", 0.8708, 0.2893, 0.8156], ["Sb", "2a", 0.9265, 0.3507, 0.5367], ["S", "2a", 0.0456, 0.1606, 0.2173], ["S", "2a", 0.0553, 0.4003, 0.8542], ["S", "2a", 0.0817, 0.1117, 0.5479], ["S", "2a", 0.1004, 0.459, 0.5546], ["S", "2a", 0.2536, 0.2793, 0.734], ["S", "2a", 0.3062, 0.2233, 0.0896], ["S", "2a", 0.4256, 0.0807, 0.9591], ["S", "2a", 0.4696, 0.4059, 0.2628], ["S", "2a", 0.5157, 0.341, 0.6089], ["S", "2a", 0.5184, 0.037, 0.2827], ["S", "2a", 0.5389, 0.4934, 0.0532], ["S", "2a", 0.6364, 0.1969, 0.4676], ["S", "2a", 0.6543, 0.1684, 0.8114], ["S", "2a", 0.8676, 0.3228, 0.0107], ["S", "2a", 0.8795, 0.0176, 0.6876], ["S", "2a", 0.9205, 0.2935, 0.3573]]}}, "notes_on_the_results": {"notes": ["Relaxed KSb₅S₈: space group Pc, 56 atoms in the primitive cell, 23.82 Å³ per atom, 4.50 g/cm³", "Neighbours: K1 has 9 S (7 at 3.06 to 3.32 and 2 at 3.88 to 3.90 Å) and 1 Sb at 3.82 Å [1 more S at 4.24 Å]. K2 has 9 S at 3.14 to 3.53 Å. Sb1 has 5 S (3 at 2.47 to 2.53 and 2 at 2.95 to 3.11 Å) [1 more S at 3.45 Å]. Sb2 has 5 S at 2.43 to 3.09 Å [1 more S at 3.41 Å]. Sb3 has 6 S (5 at 2.46 to 2.75 and 1 at 3.25 Å) [1 more S at 3.59 Å]. Sb4 has 5 S (3 at 2.45 to 2.54 and 2 at 3.04 to 3.21 Å) [1 more S at 3.38 Å]. Sb5 has 4 S (3 at 2.43 to 2.58 and 1 at 2.99 Å) [SbS₄, all to one side, with angles of 81 to 166°; 1 more S at 3.44 Å]. Sb6 has 4 S at 2.47 to 2.82 Å [SbS₄, all to one side, with angles of 79 to 159°]. Sb7 has 6 S (4 at 2.50 to 2.76 and 2 at 3.10 to 3.16 Å) [1 more S at 3.51 Å]. Sb8 has 5 S (3 at 2.43 to 2.59 and 2 at 2.91 to 2.94 Å) [1 more S at 3.45 Å]. Sb9 has 5 S at 2.51 to 2.91 Å [1 more S at 3.47 Å]. Sb10 has 5 S at 2.49 to 3.16 Å [1 more S at 3.52 Å]. S1 has 3 Sb (2 at 2.53 and 1 at 3.25 Å, the nearest two 92° apart) and 1 K at 3.08 Å. S2 has 3 Sb (1 at 2.47, 1 at 2.54 and 1 at 3.16 Å, the nearest two 99° apart) and 1 K at 3.14 Å. S3 and S14 have 3 Sb at 2.47 to 2.76 Å and 1 K at 3.07 to 3.25 Å. S4, S10, S11 and S15 have 2 Sb at 2.43 to 2.54 Å (97 to 115° apart) and 2 K at 3.12 to 3.32 Å. S5 has 4 Sb (2 at 2.46 to 2.61 and 2 at 2.94 to 3.11 Å, the nearest two 94° apart). S6 has 4 Sb (1 at 2.43 and 3 at 2.76 to 3.04 Å) and 1 K at 3.88 Å. S7 has 4 Sb (2 at 2.53 to 2.58 and 2 at 2.91 to 3.16 Å, the nearest two 119° apart) and 1 K at 3.90 Å. S8 has 4 Sb (1 at 2.45 and 3 at 2.82 to 3.09 Å) and 1 K at 3.27 Å. S9 has 3 Sb (1 at 2.53, 1 at 2.61 and 1 at 2.75 Å) and 1 K at 3.53 Å. S12 has 4 Sb at 2.50 to 2.99 Å. S13 has 3 Sb (1 at 2.43, 1 at 2.73 and 1 at 2.83 Å) and 1 K at 3.06 Å. S16 has 5 Sb (2 at 2.49 to 2.63 and 3 at 3.10 to 3.45 Å, the nearest two 93° apart) and 1 K at 3.52 Å. The shortest Sb–Sb distance is 3.42 Å and K–Sb 3.73 Å.", "DFT ends in this structure both from the starting structure and from a learned potential's guess.", "Formation energy: −0.436 eV per atom, from bcc K (space group Im-3m), rhombohedral Sb (space group R-3m) and orthorhombic S₈ (space group Fddd).", "Magnetism: no moments survive from a start with parallel spins.", "Band gap (LDA): 1.26 eV, indirect, from a point near k = (0.41, 0.5, 0) to a point near k = (0.17, 0.03, 0.14). At their nearest, the two edges' k-points lie 0.25 Å⁻¹ apart. The least direct gap is 1.28 eV, at a point near k = (0.23, 0.06, 0.12). Here k is in the reciprocal axes of the conventional cell."]}, "run_times": {"this_calculation": ["The learned potential PET-MAD, first guess at the structure, which DFT may not use (56 atoms): 15 s on 4 vCPUs (Intel Xeon).", "LDA single point, 3 runs (56 atoms): from 25 s to 88 s (both of those: 8 k-points, spin-polarised) on 16 vCPUs, summing to 2.9 min.", "LDA relaxation, 3 runs (56 atoms): from 18 s (6 k-points, 2 steps) to 85 s (8 k-points, 9 steps) on 16 vCPUs, summing to 2.2 min.", "LDA single point with band energies, 3 runs (56 atoms, 8 k-points): from 59 s (bands at 32 k-points) to 2.3 min (bands at 61 k-points) on 16 vCPUs (Intel Xeon), summing to 5.2 min.", "Together these used 2.8 vCPU-hours."]}}